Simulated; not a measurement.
{"material": "amorphous SiO₂/largely crystalline HfO₂ with an oxide layer of 75% Mg and 25% Li", "family": "dipole layers between amorphous silica and largely crystalline hafnia", "design": {"dopant": "Mg", "codopant": "Li", "share": 25}, "added_cations_1e14_per_cm2": {"Li": 1.81, "Mg": 5.44}, "method": "Learned potentials made this structure. NEP89 quenched the two films, and PET-MAD relaxed them, and then, with every mass set to 25 u, melted the middle of the stack at 5000 K, held it at 3200 K for 4.5 ps, cooled it to 1400 K in 9 ps and then to 100 K, and relaxed it. r²SCAN at 500 eV (PAW, Γ point, dipole correction) then relaxed it for up to 12 steps, towards 0.12 eV/Å. Atoms tagged 0 stayed where the potentials put them, and those tagged 2 moved as one body. The undoped stacks' and crystalline oxides' values were calculated beforehand in the DFT code, with the same PAW files. A threshold shift is the vacuum step of a blank, which is the same stack with a layer of HfO₂, less this stack's.", "check_against_measurements": "This method missed its check: for six elements, differences between mean shifts were 0.32 V off, where 0.25 was allowed and predicting no change gives 0.44. That supports a large change's direction, and not its size. The other quantities are unchecked. No measured shift was compared for Li.", "limits": "There is no silicon channel, gate metal or fixed charge, and the layer was put at the interface by hand. The potentials have no explicit long-range electrostatics. PET-MAD's energies favour large dipoles more than r²SCAN's do, so it probably exaggerates differences between layers. The slab's free faces can set its gap. The melt's height is fixed by an assumed volume for each oxide, which the added thickness mostly repeats.", "note": "This is one small glass. Its step scatters from glass to glass by 0.6 to 1.2 V, depending on the layer, so only the mean of many is a prediction. A state's shares are as the DFT code divides it among the atoms, and another division would give other shares.", "zero_of_the_shifts": "The blank only adds HfO₂ to HfO₂, which should shift nothing, yet its vacuum step lies 0.26 ± 0.05 V from that of the stack with no layer, for an unknown cause. So the zero of these shifts is unsure by about that much, and those from the blank were mostly more negative than the measured ones.", "threshold_shift_of_all_cells_V": {"mean": -0.521, "standard_error": 0.086, "cells": 126, "mean_from_the_stack_with_no_layer": -0.262}, "r2SCAN": {"vacuum_step_hafnia_less_silica_eV": -0.34, "slab_gap_eV": 4.118, "highest_filled_state_shares": {"O": 0.94, "Si": 0.01, "Hf": 0.02, "Mg": 0.01, "Li": 0.01}, "lowest_empty_state_shares": {"O": 0.42, "Si": 0.02, "Hf": 0.55, "Mg": 0.01, "Li": 0.0}, "threshold_shift_V": -1.287, "largest_force_left_eV_per_angstrom": 0.068, "dopants": {"Li": {"effective_coordination_number": 2.92, "oxygen_bond_angstrom": 1.923, "share_of_its_oxygens_on_Si": 0.67, "share_of_its_oxygens_on_Hf": 0.83}, "Mg": {"effective_coordination_number": 4.31, "oxygen_bond_angstrom": 2.005, "share_of_its_oxygens_on_Si": 0.35, "share_of_its_oxygens_on_Hf": 0.8}}, "Si_O_Si_bridges": 41, "oxygens_on_one_Si": 14, "O_O_bonds": 0}, "structure_from_the_learned_potentials": {"cell_angstrom": [10.5, 10.5, 28.0], "elements": "O O O Si O Si Si Si O O O O O O Si O Si Si O O O O O O Si O Si O O Si Si Si O Si O O O Si Si O O O O O O O O Si O O O Si O Si O O O O O O Si O Si O Si O Si O Si O Si O O O O O O O Hf O O O O O O Hf Hf Hf O Hf O Hf O O Hf O O O O O O O O O O Hf O O Hf O O O O Hf O Hf Hf O O O O Hf O Hf O O Hf O O O Hf Hf O O Hf Hf Hf Hf O Hf Hf O O Hf O Mg O O O Mg Mg Mg Mg O Li O O Mg Li", "tags": "101000111111111001111000110001010101111100111011101011100000001001110000112112112122122211111222121211211222112211112222212112211111212222212221111111111111111", "positions_angstrom": [[0.501, 9.252, 17.171], [4.009, 0.845, 5.779], [3.992, 0.879, 10.599], [4.506, 9.771, 5.894], [3.148, 3.468, 6.246], [2.521, 4.906, 6.842], [3.222, 4.873, 9.785], [9.14, 2.954, 9.274], [2.556, 1.521, 14.61], [6.179, 8.014, 14.251], [6.786, 3.8, 12.349], [1.935, 9.4, 14.353], [2.093, 5.743, 10.543], [7.673, 9.191, 12.341], [5.78, 2.358, 15.514], [4.399, 2.02, 8.139], [7.486, 9.611, 6.085], [4.086, 2.238, 9.709], [8.96, 6.961, 12.058], [3.692, 7.87, 10.48], [9.648, 2.175, 13.072], [7.993, 0.663, 5.944], [10.472, 0.589, 6.328], [8.596, 8.468, 5.671], [5.346, 0.116, 11.113], [6.078, 7.181, 11.608], [9.773, 7.464, 6.227], [3.448, 8.718, 5.182], [9.188, 4.302, 8.356], [1.915, 0.21, 15.334], [3.411, 1.947, 6.841], [6.266, 8.478, 12.729], [0.634, 7.739, 5.337], [10.444, 3.138, 11.948], [2.069, 1.305, 7.499], [5.908, 9.804, 9.834], [1.993, 7.644, 12.413], [9.059, 8.529, 11.809], [2.198, 7.339, 10.862], [7.849, 3.05, 10.188], [2.666, 6.396, 6.134], [0.243, 10.16, 8.724], [9.161, 8.781, 10.199], [2.889, 3.3, 9.971], [9.554, 4.487, 12.287], [9.349, 5.873, 6.154], [10.325, 9.098, 12.674], [1.034, 8.38, 13.509], [1.128, 8.043, 9.929], [8.902, 1.745, 8.222], [5.352, 3.059, 10.228], [9.834, 4.478, 6.867], [4.648, 5.453, 10.366], [6.614, 2.756, 11.142], [10.356, 2.778, 10.345], [1.863, 9.152, 7.023], [10.144, 7.732, 7.803], [6.03, 9.548, 5.312], [9.42, 3.087, 6.062], [0.948, 4.583, 7.016], [9.185, 1.55, 6.622], [3.348, 5.159, 8.2], [5.047, 7.01, 10.298], [7.209, 9.273, 7.648], [2.166, 7.961, 5.908], [4.927, 3.708, 15.257], [10.373, 8.648, 9.138], [6.439, 1.215, 11.615], [1.078, 0.036, 7.384], [4.611, 9.432, 7.491], [5.838, 8.989, 8.446], [5.655, 7.423, 8.834], [8.456, 9.67, 17.471], [0.916, 2.831, 17.028], [1.668, 4.285, 22.765], [6.103, 0.78, 19.048], [2.774, 10.306, 16.696], [4.107, 0.776, 22.815], [9.642, 7.875, 17.657], [8.315, 4.475, 18.673], [1.703, 2.538, 20.808], [8.263, 7.737, 19.133], [1.667, 0.784, 22.762], [6.92, 7.779, 22.766], [0.483, 7.736, 19.22], [5.545, 4.279, 21.292], [0.297, 4.281, 21.29], [8.213, 6.028, 22.39], [8.847, 2.224, 17.708], [7.246, 2.707, 18.736], [3.171, 0.676, 19.045], [1.903, 6.112, 18.682], [1.99, 4.312, 14.896], [4.11, 4.278, 22.816], [5.544, 0.777, 21.293], [9.358, 0.78, 22.818], [2.946, 7.906, 18.676], [1.705, 9.529, 20.808], [8.273, 6.592, 16.842], [9.361, 4.28, 22.815], [0.431, 6.028, 17.204], [7.847, 5.49, 14.053], [9.676, 2.532, 21.0], [7.179, 2.2, 14.779], [6.046, 2.573, 17.147], [8.211, 9.527, 22.391], [9.681, 9.533, 21.002], [4.428, 2.527, 21.002], [6.935, 9.341, 18.687], [0.53, 4.227, 19.163], [6.955, 6.03, 20.806], [9.679, 6.03, 20.996], [3.188, 6.044, 16.921], [4.423, 4.395, 17.32], [5.744, 7.667, 19.163], [8.289, 3.486, 13.868], [8.21, 2.529, 22.392], [4.43, 9.526, 21.0], [6.956, 9.524, 20.809], [6.92, 4.282, 22.762], [1.669, 7.778, 22.759], [4.509, 0.744, 17.516], [1.706, 6.026, 20.803], [9.911, 4.079, 17.402], [3.047, 4.407, 18.873], [4.43, 6.027, 20.999], [0.294, 0.783, 21.292], [0.573, 0.817, 19.068], [5.777, 4.322, 19.049], [5.769, 6.034, 16.987], [1.828, 9.595, 18.642], [1.998, 2.528, 18.702], [9.361, 7.778, 22.812], [5.455, 9.346, 17.234], [0.297, 7.779, 21.287], [5.548, 7.777, 21.292], [2.961, 6.027, 22.388], [2.96, 2.529, 22.391], [4.11, 7.777, 22.816], [7.1, 6.11, 18.6], [2.961, 9.526, 22.39], [6.953, 2.528, 20.81], [6.917, 0.778, 22.762], [0.905, 2.725, 14.64], [0.521, 7.159, 14.458], [9.746, 5.996, 13.575], [5.081, 0.911, 15.507], [9.682, 3.916, 15.302], [5.118, 9.574, 12.335], [9.931, 0.586, 17.264], [1.686, 6.014, 15.614], [6.925, 6.524, 15.403], [4.493, 7.578, 17.558], [0.39, 0.784, 15.512], [3.428, 3.338, 14.18], [3.544, 2.532, 17.339], [1.387, 3.13, 12.608], [7.507, 5.664, 12.082], [5.768, 9.661, 15.32]]}, "structure_after_r2SCAN": {"cell_angstrom": [10.5, 10.5, 28.0], "elements": "O O O Si O Si Si Si O O O O O O Si O Si Si O O O O O O Si O Si O O Si Si Si O Si O O O Si Si O O O O O O O O Si O O O Si O Si O O O O O O Si O Si O Si O Si O Si O Si O O O O O O O Hf O O O O O O Hf Hf Hf O Hf O Hf O O Hf O O O O O O O O O O Hf O O Hf O O O O Hf O Hf Hf O O O O Hf O Hf O O Hf O O O Hf Hf O O Hf Hf Hf Hf O Hf Hf O O Hf O Mg O O O Mg Mg Mg Mg O Li O O Mg Li", "tags": "101000111111111001111000110001010101111100111011101011100000001001110000112112112122122211111222121211211222112211112222212112211111212222212221111111111111111", "positions_angstrom": [[0.304, 9.1, 17.142], [4.009, 0.845, 5.779], [3.954, 0.857, 10.586], [4.506, 9.771, 5.894], [3.148, 3.468, 6.246], [2.521, 4.906, 6.842], [3.204, 4.851, 9.779], [9.111, 2.954, 9.276], [2.404, 1.4, 14.614], [6.094, 7.952, 14.224], [6.711, 3.76, 12.321], [1.856, 9.281, 14.335], [2.056, 5.717, 10.504], [7.627, 9.154, 12.339], [5.608, 2.234, 15.48], [4.399, 2.02, 8.139], [7.486, 9.611, 6.085], [4.05, 2.218, 9.705], [8.876, 6.906, 12.027], [3.654, 7.847, 10.459], [9.49, 2.093, 13.015], [7.993, 0.663, 5.944], [10.472, 0.589, 6.328], [8.596, 8.468, 5.671], [5.311, 0.1, 11.103], [6.031, 7.174, 11.588], [9.773, 7.464, 6.227], [3.448, 8.718, 5.182], [9.188, 4.302, 8.356], [1.761, 0.082, 15.316], [3.411, 1.947, 6.841], [6.214, 8.451, 12.718], [0.634, 7.739, 5.337], [10.351, 3.072, 11.964], [2.069, 1.305, 7.499], [5.892, 9.805, 9.824], [1.948, 7.553, 12.402], [8.999, 8.474, 11.791], [2.165, 7.305, 10.845], [7.792, 3.065, 10.143], [2.666, 6.396, 6.134], [0.243, 10.16, 8.724], [9.124, 8.759, 10.184], [2.85, 3.28, 9.947], [9.47, 4.426, 12.289], [9.349, 5.873, 6.154], [10.274, 9.012, 12.651], [0.964, 8.269, 13.485], [1.107, 8.039, 9.926], [8.902, 1.745, 8.222], [5.304, 3.047, 10.222], [9.834, 4.478, 6.867], [4.622, 5.44, 10.36], [6.574, 2.73, 11.109], [10.306, 2.751, 10.35], [1.863, 9.152, 7.023], [10.144, 7.732, 7.803], [6.03, 9.548, 5.312], [9.42, 3.087, 6.062], [0.948, 4.583, 7.016], [9.185, 1.55, 6.622], [3.348, 5.159, 8.2], [5.014, 6.998, 10.28], [7.209, 9.273, 7.648], [2.166, 7.961, 5.908], [4.741, 3.571, 15.212], [10.354, 8.65, 9.144], [6.413, 1.193, 11.583], [1.078, 0.036, 7.384], [4.611, 9.432, 7.491], [5.838, 8.989, 8.446], [5.655, 7.423, 8.834], [8.254, 9.524, 17.456], [0.715, 2.662, 17.01], [1.458, 4.127, 22.736], [5.906, 0.634, 19.008], [2.588, 10.167, 16.686], [3.897, 0.618, 22.786], [9.439, 7.729, 17.643], [8.109, 4.328, 18.645], [1.493, 2.38, 20.78], [8.057, 7.584, 19.109], [1.457, 0.626, 22.733], [6.71, 7.621, 22.737], [0.275, 7.577, 19.192], [5.335, 4.121, 21.263], [0.086, 4.123, 21.261], [8.003, 5.87, 22.361], [8.646, 2.075, 17.693], [7.042, 2.564, 18.711], [2.984, 0.521, 19.021], [1.705, 5.973, 18.661], [1.87, 4.163, 14.962], [3.9, 4.12, 22.787], [5.334, 0.619, 21.264], [9.148, 0.622, 22.789], [2.747, 7.763, 18.67], [1.495, 9.371, 20.779], [8.087, 6.44, 16.818], [9.15, 4.122, 22.786], [0.242, 5.873, 17.176], [7.726, 5.418, 14.031], [9.466, 2.374, 20.971], [7.008, 2.128, 14.734], [5.867, 2.461, 17.107], [8.001, 9.369, 22.362], [9.471, 9.375, 20.973], [4.218, 2.369, 20.973], [6.732, 9.189, 18.661], [0.327, 4.068, 19.136], [6.745, 5.872, 20.777], [9.469, 5.872, 20.967], [3.004, 5.926, 16.916], [4.22, 4.25, 17.285], [5.54, 7.51, 19.128], [8.159, 3.4, 13.854], [8.0, 2.371, 22.364], [4.22, 9.368, 20.971], [6.746, 9.366, 20.78], [6.709, 4.124, 22.733], [1.459, 7.62, 22.73], [4.322, 0.599, 17.49], [1.496, 5.868, 20.774], [9.714, 3.927, 17.406], [2.841, 4.26, 18.831], [4.22, 5.869, 20.97], [0.084, 0.625, 21.263], [0.37, 0.659, 19.039], [5.569, 4.174, 19.015], [5.582, 5.88, 16.943], [1.633, 9.448, 18.619], [1.809, 2.371, 18.68], [9.151, 7.62, 22.783], [5.258, 9.196, 17.204], [0.086, 7.621, 21.258], [5.338, 7.619, 21.264], [2.75, 5.869, 22.359], [2.75, 2.371, 22.362], [3.9, 7.619, 22.787], [6.896, 5.957, 18.571], [2.751, 9.368, 22.361], [6.743, 2.37, 20.78], [6.706, 0.62, 22.733], [0.76, 2.606, 14.681], [0.43, 7.046, 14.413], [9.616, 5.923, 13.571], [4.932, 0.776, 15.483], [9.53, 3.801, 15.297], [5.076, 9.556, 12.318], [9.736, 0.431, 17.231], [1.524, 5.883, 15.612], [6.751, 6.41, 15.374], [4.293, 7.437, 17.542], [0.226, 0.628, 15.476], [3.26, 3.206, 14.13], [3.358, 2.38, 17.323], [1.278, 3.036, 12.653], [7.428, 5.607, 12.058], [5.592, 9.526, 15.32]]}, "run_times": ["melt and quench of 2 cells with the learned potential PET-MAD, 64 runs (159 atoms): 2,486 to 4,878 s each on 4 vCPUs (AMD EPYC, Intel Xeon).", "r²SCAN relaxation, 127 runs (159 atoms): 87 to 1,360 s each on 16 vCPUs (AMD EPYC, Intel Xeon).", "HSE06 single point, 4 runs (159 atoms): 569 to 758 s each on 16 vCPUs (Intel Xeon)."]}